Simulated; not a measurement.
{"formula": "Rb2UI5Cl", "space_group": "I4mm", "property": "effective masses", "method": {"name": "r²SCAN+U without spin–orbit coupling or phonons, as the bare bands' conductivity masses, averaged over each edge's carriers at 300 K", "program": "The DFT code and BoltzTraP2 26.3.1", "known_error": "We have no test on magnets or on bands as narrow as its electrons', whose masses depend strongly on the functional and the U, and whose real carriers often hop as small polarons."}, "notes": ["A carrier's mass is the harmonic mean over directions.", "The distance to the next band is the least at one k-point, among the states within 0.1 eV of the edge.", "The masses are averaged over magnetic domains.", "The moments are held in their order, which a real crystal may have lost at 300 K. Another order, even of nearly the same energy, can halve or double a heavy mass.", "Values are capped at 50 mₑ. A heavier mass is only rough, and the interpolation's noise can make it far too light.", "These masses can depend strongly on the U, and with the same U two codes differed by a quarter in one of our tests. Real carriers in such a crystal may hop as small polarons, which are left out.", "In reality an actinide's 5f bands are much changed by spin–orbit coupling and by correlation, which are left out, so the figures for any edge that is made of them are only a rough guide.", "The remaining notes are on the crystal's structure and ground state.", "The ground state's moments on uranium are the spins alone, without the orbital moments that spin–orbit coupling brings. The real moments on uranium, and their order, may be quite different, or they may vanish.", "In our tests on UO₂, CeO₂ and CeF₃, the gap in r²SCAN+U was about 1 to 3 eV too narrow (against the measured gaps in Chen and Kaltsoyannis, J. Phys. Chem. C 126, 11426, 2022; Lukens et al., Chemical Science, 2023; and Itoh et al., Journal of Luminescence, 2009).", "r²SCAN+U can choose the wrong magnetic order, or give one to a crystal that really has none."], "caution": "Some of these results are doubtful; see the notes after them.", "structure": {"cell": {"a": 8.456, "c": 11.446}, "sites": [["Rb", "4b", 0, 0.5, 0], ["U", "2a", 0, 0, 0.2456], ["I", "2a", 0, 0, 0.5093], ["I", "8c", 0.2522, 0.2522, 0.2528], ["Cl", "2a", 0, 0, 0.018]], "relaxed_in": "r²SCAN+U (U = 1 eV on uranium)", "starting_structure": "a calculated one from the Alexandria database"}, "values": {"electron_mass_mₑ": "over 50", "electron_masses_by_direction_mₑ": {"in the ab plane": "over 50", "along c": "over 50"}, "electron_density_of_states_mass_mₑ": 19, "effective_density_of_conduction_states_at_300_K_per_cm3": 2e+21, "distance_to_the_next_conduction_band_of_its_spin_eV": 0.36, "hole_mass_mₑ": 2.9, "hole_masses_by_direction_mₑ": {"in the ab plane": 3.0, "along c": 2.8}, "hole_density_of_states_mass_mₑ": 3.8, "effective_density_of_valence_states_at_300_K_per_cm3": 1.9e+20, "distance_to_the_next_valence_band_of_its_spin_eV": 0.0}, "ground_state": {"method": "r²SCAN+U", "program": "dft", "energy_above_hull_meV_per_atom": 32, "magnetic_order": "antiferromagnetic", "kind_of_order_is_decided_in_this_method": false}, "notes_on_the_results": {"notes": ["Electrons: 1400 mₑ in the ab plane and 2400 along c, with a harmonic mean of 1600. Their density-of-states mass, with all bands and valleys, is 18.8 mₑ. At the edge's own wavevector, the next band of its spin lies 0.37 eV higher. Among the states within 0.1 eV of the edge, that vertical distance falls to about 0.36 eV.", "HSE06 puts a band edge in another valley, so the masses may differ from these.", "The gap of these bands, 1.45 eV, is well under HSE06's, 2.61, so their edges may be other states than the real ones, or have other shapes.", "The magnetic cell is twice as large as the crystal's primitive cell. That folds the bands, so the next band can be the same one, brought from another wavevector.", "The remaining notes are on the crystal's structure and ground state.", "The magnetic order is undecided, since the lowest states are too close to rank with confidence. The spins lie 8.3 Å or more apart and hardly couple, so they would be paramagnetic at all but the lowest temperatures."]}, "run_times": {"this_property": ["r²SCAN+U single point with band energies, 6 runs (18 atoms, 64 k-points, spin-polarised): from 2.5 min (bands at 18 k-points) to 15 min (bands at 320 k-points) on 16 vCPUs (Intel Xeon), summing to 52 min.", "BoltzTraP2, band interpolation and Boltzmann transport (18 atoms, 18 bands, 277 irreducible k-points): 3 s on 4 vCPUs (AMD EPYC).", "Together these used 14 vCPU-hours."]}}